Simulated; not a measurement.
{"formula": "In2O3", "crystal": "In2O3", "space_group": "Ia-3", "property": "how much a point defect lowers the lattice thermal conductivity", "of": {"defect": "N between the atoms", "charge": 3, "unpaired_electrons": 0, "masses_amu": {"N": 14.0}, "1e20_per_cm3_as_percent_of_the_atoms": 0.13}, "series": ["Defects between the atoms in In2O3, at a charge of +3, as scatterers of heat", "N between the atoms in In2O3, at each charge, as a scatterer of heat", "N between the atoms in different crystals, at a charge of +3, as a scatterer of heat"], "method": {"programs": "VASP 6.6.1 for the forces, phono3py 4.13 for three-phonon scattering and the Boltzmann equation, FourPhonon 1.3 for four-phonon scattering, and our own scripts for the sum over the three lowest branches, isotope scattering (by Tamura's formula), relaxations, force constants and T-matrix", "steps": ["The defect's spin and starting structure were taken from a separate search of ours in VASP, among several structures. By that search's energies in r²SCAN, set against HSE06's band edges, this is its stable charge for Fermi levels from 0.28 to 0.9 eV above the valence-band top, in a gap of 2.61 eV.", "It was relaxed in r²SCAN in supercells of 80 and 160 sites, and from r²SCAN's structure in HSE06 and in PBEsol in 80, each at that method's own lattice constants, in a uniform background charge. Its distances and stretching constants are given for the large supercell in r²SCAN, and for the small one in the other two.", "In each of those, force constants were calculated for the guest and its first neighbours, and for any far-moved or spin-bearing atoms and their neighbours, by moves of ±0.02 Å, with symmetry used for equivalent atoms. In r²SCAN's small supercell that was done for the nearest 19 atoms, out to about the second neighbours, and every method takes the outer ones' part from there. HSE06 and PBEsol take the change from the small supercell to the large one from r²SCAN. Further out, to about 9 Å, the change in the force constants comes from the defect's strain and the pure crystal's third-order constants.", "Each phonon's rate of scattering is the T-matrix's, which holds to all orders for one defect in an endless crystal (after Mingo and others, 2010). It's averaged over the defect's orientations, multiplied by the concentration, and added to the phonon's other rates. A rate that is given for a frequency is a weighted mean over the phonons within about 12% of it, each scaled to it as the fourth power (or within about 20% and as the square, for the pure crystal's). So near a sharp resonance it can be far from the rate at that very frequency. Mass and bonds interfere, so their separate parts don't add up to the whole. A resonance here is a frequency at which one scattering channel's phase shift rises through an odd multiple of π/2, where that channel scatters as strongly as it can. It may be sharp or very broad, and is counted only if the shift goes on by at least 0.1π before it falls back. The shifts are found with the crystal's spectrum smoothed over about 0.2% of its highest frequency, so a resonance that needs a sharper feature of that spectrum, such as a flat band's edge, isn't counted. In 200 tests on coarser grids of frequencies and wavevectors, 96% gave the same result within 3%. In the others the lowest resonance moved by up to 60%, or was found on only one grid.", "The pure crystal was relaxed in each method, at 0 K and with no thermal expansion. HSE06's was relaxed in r²SCAN with the hybrid's change in the forces and stress added, as found in a supercell of 80 atoms.", "Its harmonic force constants come from moving each atom by ±0.02 Å, in r²SCAN in a supercell of 160 atoms. HSE06's and PBEsol's are those, plus the method's own difference from r²SCAN in 80 atoms. Each supercell has one k-point, away from Γ, and a cutoff of 420 eV. The dipoles' long-range part has VASP's Born charges in PBEsol, and the electronic permittivity in r²SCAN from our DFT code. It's multiplied by 1.06 in HSE06 and 0.88 in PBEsol, as fitted to their distant force constants.", "Its third- and fourth-order constants were fitted to the forces in small, randomly shaken supercells, in r²SCAN and in PBEsol. HSE06 has no fit of its own. It takes r²SCAN's, with the third order multiplied by 1.03, the ratio of the two methods' cubic forces in one shaken supercell.", "The conductivity is the lattice's alone, with three-phonon, four-phonon and natural isotope scattering, and is a mean over directions unless one is named. Relaxation times were summed over a mesh of 343 wavevectors, except in the three lowest branches, which our own script summed over 6,000 distinct ones that crowd towards Γ. There the three- and four-phonon rates are interpolated, with the three-phonon ones near Γ calculated on meshes two and four times as fine. For longer waves than were calculated, both are taken to fall as the square of the frequency. What the full solution of the Boltzmann equation adds to the relaxation times' result was taken from a mesh of 125 wavevectors, and the tunnelling between branches was added."], "known_error": "This method missed our pass mark against measurements at 300 K. For 11 impurities that give few free carriers, r²SCAN's added thermal resistivity is typically off by a factor of 1.6, either way, where the mark was 1.5. The worst three are off by 2.5 to 3, and the conductivity itself typically by 22%. Of 21 pairs of their samples that differ clearly, 15 are in the right order. A twelfth impurity gave no result. No oxide or interstitial is in that check. It's much worse for dopants that give free carriers. For five in Si, 3C-SiC and GaN, the measured added resistivity is typically four times r²SCAN's, and can be far more, probably because the carriers' own scattering is left out. So these values aren't those of a crystal with that many free carriers. The change in the force constants is cut off beyond the nearest atoms, in every method alike. Against r²SCAN's own forces for a frozen sound wave, on ten dopants, that put the bonds' part of the scattering off by about 10% in the middle of the acoustic band, and by a typical factor of 1.5 (2.7 at worst) at the lowest frequencies tested, either way. Against published calculations of 12 defects, r²SCAN's added resistivity is within 40% for nine. For three shallow dopants it's about two to four times smaller than theirs, which we haven't explained."}, "results": {"r²SCAN": {"no_result": "Set in the endless crystal, the defect's force constants in r²SCAN leave one distortion unstable, though the supercell showed no clear instability. So it lies too near an instability for harmonic scattering rates."}, "HSE06": {"mean_conductivity_at_300_K_without_free_carriers_W_per_m_K": {"pure": 12.3, "1e17 per cm³": 12.3, "1e18 per cm³": 12.2, "1e19 per cm³": 11.8, "1e20 per cm³": 9.16, "1e21 per cm³": 4.64}, "defects_per_cm3_that_lower_it_by": {"a tenth": 2.6e+19, "half": 4.5e+20}, "with_1e20_defects_per_cm3": {"fall_at_300_K_percent": 25, "added_thermal_resistivity_at_300_K_m_K_per_kW": 28, "conductivity_at_300_K_with_part_of_the_scattering_W_per_m_K": {"the change of the bonds alone, as if the guest had no mass": 9.23}, "other_conductivities_W_per_m_K": {"at 200 K": {"pure": 21.1, "with_defects": 13.4}, "at 400 K": {"pure": 8.93, "with_defects": 7.19}, "at 600 K": {"pure": 5.99, "with_defects": 5.2}, "with boundaries that limit free paths to 20 nm, at 300 K": {"pure": 3.85, "with_defects": 3.16}, "with boundaries that limit free paths to 100 nm, at 300 K": {"pure": 6.29, "with_defects": 4.71}, "with boundaries that limit free paths to 1000 nm, at 300 K": {"pure": 9.77, "with_defects": 7.06}}, "below_which_half_of_the_heat_is_carried_by_relaxation_times_at_300_K": {"frequency_THz": {"pure": 1.6}, "free_path_nm": {"pure": 130}}, "mean_scattering_rates_of_phonons_at_300_K_per_ns": {"0.5 THz": {"by_the_defects": 0.15, "by_their_bonds_alone": 0.15, "in_the_pure_crystal": 4.2}, "1 THz": {"by_the_defects": 2.3, "by_their_bonds_alone": 2.3, "in_the_pure_crystal": 14}, "1.5 THz": {"by_the_defects": 12, "by_their_bonds_alone": 12, "in_the_pure_crystal": 32}, "2 THz": {"by_the_defects": 45, "by_their_bonds_alone": 43, "in_the_pure_crystal": 55}, "3 THz": {"by_the_defects": 130, "by_their_bonds_alone": 120, "in_the_pure_crystal": 120}, "4 THz": {"by_the_defects": 120, "by_their_bonds_alone": 110, "in_the_pure_crystal": 210}}}, "lowest_resonance": {"frequency_THz": 2.5}, "the_guest's_neighbours": [{"to": "2 O", "distance_Å": 1.26, "stretching_constant_eV_per_Å2": 45.7}, {"to": "2 O", "distance_Å": 2.55, "stretching_constant_eV_per_Å2": 1.4}], "principal_stiffnesses_against_moving_that_atom_alone_eV_per_Å2": {"N": [9.0, 57.7, 60.7]}}, "PBEsol": {"mean_conductivity_at_300_K_without_free_carriers_W_per_m_K": {"pure": 12.2, "1e17 per cm³": 12.2, "1e18 per cm³": 12.1, "1e19 per cm³": 11.5, "1e20 per cm³": 8.43, "1e21 per cm³": 4.08}, "defects_per_cm3_that_lower_it_by": {"a tenth": 1.8e+19, "half": 3.2e+20}, "with_1e20_defects_per_cm3": {"fall_at_300_K_percent": 31, "added_thermal_resistivity_at_300_K_m_K_per_kW": 37, "conductivity_at_300_K_with_part_of_the_scattering_W_per_m_K": {"the change of the bonds alone, as if the guest had no mass": 8.51}, "other_conductivities_W_per_m_K": {"at 200 K": {"pure": 21.1, "with_defects": 12.1}, "at 400 K": {"pure": 8.81, "with_defects": 6.67}, "at 600 K": {"pure": 5.85, "with_defects": 4.86}, "with boundaries that limit free paths to 20 nm, at 300 K": {"pure": 3.67, "with_defects": 2.95}, "with boundaries that limit free paths to 100 nm, at 300 K": {"pure": 6.1, "with_defects": 4.34}, "with boundaries that limit free paths to 1000 nm, at 300 K": {"pure": 9.62, "with_defects": 6.4}}, "below_which_half_of_the_heat_is_carried_by_relaxation_times_at_300_K": {"frequency_THz": {"pure": 1.5}, "free_path_nm": {"pure": 130}}, "mean_scattering_rates_of_phonons_at_300_K_per_ns": {"0.5 THz": {"by_the_defects": 0.21, "by_their_bonds_alone": 0.21, "in_the_pure_crystal": 4.2}, "1 THz": {"by_the_defects": 3.5, "by_their_bonds_alone": 3.5, "in_the_pure_crystal": 14}, "1.5 THz": {"by_the_defects": 22, "by_their_bonds_alone": 21, "in_the_pure_crystal": 31}, "2 THz": {"by_the_defects": 100, "by_their_bonds_alone": 98, "in_the_pure_crystal": 56}, "3 THz": {"by_the_defects": 110, "by_their_bonds_alone": 110, "in_the_pure_crystal": 120}, "4 THz": {"by_the_defects": 100, "by_their_bonds_alone": 100, "in_the_pure_crystal": 190}}}, "lowest_resonance": {"frequency_THz": 2.1}, "the_guest's_neighbours": [{"to": "2 O", "distance_Å": 1.28, "stretching_constant_eV_per_Å2": 35.0}, {"to": "2 O", "distance_Å": 2.52, "stretching_constant_eV_per_Å2": 1.4}], "principal_stiffnesses_against_moving_that_atom_alone_eV_per_Å2": {"N": [8.8, 46.3, 47.8]}}}, "agreement": "At 300 K, 1e20 of these defects per cm³ lower the mean conductivity by 25% in HSE06 and 31% in PBEsol. So the methods roughly agree on the added resistivity, whose largest value is 1.32 times the smallest. The lowest resonance is at 2.5 THz in HSE06 and 2.1 THz in PBEsol.", "structure": {"host": {"cell_in_Å": {"r²SCAN": {"a": 10.176}, "HSE06": {"a": 10.151}, "PBEsol": {"a": 10.17}}, "sites_in_r²SCAN": [["In", "8a", 0.0, 0.0, 0.0], ["In", "24d", 0.2838, 0.0, 0.25], ["O", "48e", 0.0954, 0.1402, 0.6321]], "starting_structure": "a measured one from the Crystallography Open Database"}, "the_guest's_place_in_r²SCAN_as_fractions_of_the_cell": [0.061, 0.0, 0.25], "nearby_atoms_in_r²SCAN_in_Å_from_the_guest_with_x_along_a_and_y_in_the_plane_of_a_and_b": [["N", 0.0, 0.0, 0.0], ["O", 0.72, -0.58, -0.88], ["O", 0.72, 0.59, 0.88], ["O", -1.62, 1.45, -1.26], ["O", -1.62, -1.45, 1.27], ["In", 2.75, 0.0, 0.0], ["In", -2.83, 0.0, 0.0], ["O", -1.95, 1.38, 1.54], ["In", -0.79, 0.0, -2.73], ["In", -0.79, 0.0, 2.73], ["O", -1.95, -1.37, -1.54], ["In", -0.82, -2.74, -0.24], ["In", -0.82, 2.74, 0.24]]}, "notes": {"on all the methods": ["These values are for this defect alone, spread at random, with no clusters or precipitates. The higher concentrations may be far more than the crystal can dissolve.", "A charged defect comes with free carriers or with other defects that balance its charge, and their own scattering is left out, as is any heat that carriers conduct. For a shallow dopant, the free carriers can scatter more than the dopant does.", "The charge's pull on the ions is included only within the supercell. In 16 tests in r²SCAN, carrying it on to 11 Å by Coulomb's law typically raised the added resistivity by about 10% (from −4 to +21%), so it's probably a little low here, unless other charges screen that pull. The rates at the lowest frequencies typically rose by half, and at most nearly threefold, while some others fell. In 56 more tests it moved the lowest resonance by over 10% in about a tenth, and at most by a factor of two.", "Spin–orbit coupling is left out.", "In HSE06, the added resistivity at 1e20 per cm³ changes by 3.4% without the finest mesh of wavevectors, by relaxation times, and by 5.7% if the second neighbours' own force constants come from the strain alone.", "The pure crystal's own force constants and scattering rates were calculated once beforehand, in 3,267 core-hours, which the runs below leave out.", "VASP prints its BRMIX warning once in a charged cell's first, rough run, since that starts from neutral atoms' density. That one is harmless."], "on HSE06": ["An atom beside the defect is held so loosely that it would move by 0.17 Å (root mean square) along its softest direction at 300 K, against 0.07 Å in the pure crystal. Harmonic force constants describe that poorly, so these values are rough."], "on PBEsol": ["An atom beside the defect is held so loosely that it would move by 0.20 Å (root mean square) along its softest direction at 300 K, against 0.08 Å in the pure crystal. Harmonic force constants describe that poorly, so these values are rough."]}, "run_times": ["r²SCAN relaxation in VASP, 2 runs (81 atoms): 1,096 to 1,541 s each on 16 vCPUs (AMD EPYC).", "r²SCAN force constants in VASP, 4 runs (81 atoms): 1,593 to 2,663 s each on 16 vCPUs (AMD EPYC, Intel Xeon).", "the change in the force constants, and the supercell's stability, 4 runs: 2 s each on 4 vCPUs (AMD EPYC, Intel Xeon).", "r²SCAN relaxation in VASP, 3 runs (161 atoms): 893 to 2,369 s each on 32 vCPUs (AMD EPYC, Intel Xeon).", "r²SCAN force constants in VASP, 9 runs (161 atoms): 2,417 to 4,605 s each on 32 vCPUs (AMD EPYC).", "the T-matrix, and the Boltzmann equation in phono3py, with no result: 32 s on 16 vCPUs (Intel Xeon).", "HSE06 relaxation in VASP, 3 runs (81 atoms): 426 to 1,535 s each on 32 vCPUs (AMD EPYC, Intel Xeon).", "HSE06 force constants in VASP, 9 runs (81 atoms): 1,604 to 2,300 s each on 32 vCPUs (AMD EPYC, Intel Xeon).", "the T-matrix, and the Boltzmann equation in phono3py, 2 runs: 267 to 269 s each on 16 vCPUs (Intel Xeon).", "the scattering's phase shifts, for any resonances, 2 runs: 113 s each on 16 vCPUs (AMD EPYC).", "PBEsol relaxation in VASP (81 atoms): 528 s on 16 vCPUs (Intel Xeon).", "PBEsol force constants in VASP, 2 runs (81 atoms): 793 to 2,790 s each on 16 vCPUs (AMD EPYC)."]}